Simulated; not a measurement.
{"formula": "Ca2(SO3)2·H2O", "space_group": "Pbcn", "property": "large polarons", "method": {"name": "r²SCAN, by Fröhlich's model and Feynman's solution of it, from the band masses, the Born charges and the vibrations at Γ", "program": "dft", "known_error": "In our tests on six simple semiconductors and halides, the electrons' coupling lay within 20% of the value that follows from measurements in five (listed by Devreese, arXiv:cond-mat/0004497) and was half of it in CuCl (whose measured phonon we took from memory), and holes, edges of d or f bands and compounds of Pb, Bi or Po weren't tested."}, "notes": ["Masses are in electron masses, at the polar phonons' energy from each band edge, and α is the Fröhlich coupling. The model leaves out short-range forces, which can trap a carrier whatever its α.", "Here k is in the reciprocal vectors of the cell that is given.", "The remaining notes are on the crystal's structure and ground state.", "The gap in r²SCAN is typically 20 to 30% too narrow, by our tests."], "structure": {"cell": {"a": 10.741, "b": 6.376, "c": 9.866}, "sites": [["Ca", "8d", 0.1442, 0.0204, 0.1295], ["H", "8d", 0.0463, 0.3576, 0.309], ["S", "8d", 0.1302, 0.3347, 0.8818], ["O", "4c", 0, 0.2612, 0.25], ["O", "8d", 0.0506, 0.1377, 0.9022], ["O", "8d", 0.2105, 0.283, 0.7587], ["O", "8d", 0.2164, 0.327, 0.0043]], "relaxed_in": "r²SCAN", "starting_structure": "a measured one from the Crystallography Open Database"}, "values": {"electron_frohlich_coupling": 6.5, "electron_polaron_binding_meV": null, "electron_polaron_mass_m_e": null, "hole_frohlich_coupling": null, "hole_polaron_binding_meV": null, "hole_polaron_mass_m_e": null, "mean_longitudinal_polar_phonon_meV": 51}, "ground_state": {"method": "r²SCAN", "program": "dft", "energy_above_hull_meV_per_atom": 62, "magnetic_order": "none"}, "notes_on_the_results": {"notes": ["ε∞ is 2.68 and ε₀ is 7.04, and 1/ε∞ − 1/ε₀, as a mean over directions, is 0.228. The longitudinal polar modes that screen most lie between 24 and 129 meV. One mean stands for them only roughly.", "Electrons, at the zone-boundary point k = (0, 0.5, 0): the conductivity mass is 2.8, and α uses ⟨√m⟩² = 2.7, over 2 bands. Summed over the polar modes, α is 6.50, and with a mean phonon of 52 meV the length √(ħ/2mω) is 5.2 Å. The polaron is bound by 383 meV, and its mass is 42. With the band's anisotropy, the coupling adds to the polaron's mass, to first order, as α = 7.91 would in a round band. The bands' mixing, which is left out, would make the polaron heavier. By direction and band, the masses run from about 1.5 to 12 or more, so one mass stands for them only roughly. The polaron's binding and mass count as no value, since so strongly coupled a carrier may well trap itself and hop, which a large polaron's model doesn't describe.", "Holes, at a point near k = (0, 0, 0.33): the conductivity mass is 6.0, and α uses ⟨√m⟩² = 6.9, over 2 bands. Summed over the polar modes, α is 10.75, and with a mean phonon of 51 meV the length √(ħ/2mω) is 3.3 Å. The polaron is bound by 769 meV, and its mass is 1600. With the band's anisotropy, the coupling adds to the polaron's mass, to first order, as α = 13.70 would in a round band. The bands' mixing, which is left out, would make the polaron heavier. By direction and band, the masses run from about 3.6 to 53 or more, so one mass stands for them only roughly. The polaron's binding and mass are unsure, since so strongly coupled a carrier may well trap itself and hop, which a large polaron's model doesn't describe. None of these numbers for the holes counts as a value, since in some directions their band turns back short of the energy at which its mass is fitted, so that the fitted masses jump from one direction to the next.", "Each band within 0.12 eV of an edge is calculated out to 0.4 Å⁻¹ from it, and interpolated smoothly between the calculated directions. The conductivity mass is from the carriers' mean squared speed in those bands, by Boltzmann's weights. Their kT is set to two fifths of the phonons' energy, so that a parabolic band's current would be carried at that energy.", "For the coupling and the range of masses, a band is taken as a parabola in each direction, which understates α and the polaron's mass where it flattens further out. Where it doesn't reach the phonons' energy, the parabola is fitted where it comes nearest to that, and is rough. In the coupling, a split-off band counts by its Boltzmann factor at 300 K, or is left out if it's over 0.04 eV away and flat in some direction. A polaron's mass is the conductivity mass times the factor that Feynman's whole solution gives for the ellipsoid that best fits its band."]}, "run_times": {"this_property": ["r²SCAN DFPT Γ-point phonons, permittivity and Born charges with their ground state (52 atoms, 16 k-points, further k-points of its own for the field's response): 4.0 min on 16 vCPUs (Intel Xeon).", "r²SCAN single point with band energies, 2 runs (52 atoms, 16 k-points): 53 s (bands at 106 k-points) and 58 s (bands at 56 k-points) on 16 vCPUs (Intel Xeon).", "r²SCAN single point with band energies (52 atoms, 16 k-points, bands at 1 k-point): 39 s on 4 vCPUs (Intel Xeon).", "Together these used 96 vCPU-minutes."]}}